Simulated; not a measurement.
{"formula": "Ti3Al5", "space_group": "P4/mmm", "property": "Bader charges", "method": {"name": "r²SCAN, with Bader's analysis of the density", "program": "our DFT code", "known_error": "In our tests on over 100 crystals, our DFT code's and VASP's mean charges of an element differed by 0.01 e in the median, and by about 0.3 e at most, in perchlorates, where our DFT code's match a calculation with all the electrons."}, "notes": ["Sites are numbered by element in the order of the structure's list, and are given only where an element's atoms differ by 0.05 e or more.", "A Bader charge is not an oxidation state: in a salt it's usually smaller, and in an alloy it also counts how the atoms share the space.", "Our own script averages the atoms' charges, and gives any maximum of the density on a bond between two like atoms of a non-metal or metalloid to those atoms.", "Electrons between the atoms, as in an electride, count as an atom's unless the density has a maximum there."], "caution": "The crystal's structure or ground state is in some doubt; see the notes after the results.", "structure": {"cell": {"a": 3.9, "c": 8.324}, "sites": [["Ti", "1a", 0, 0, 0], ["Ti", "1b", 0, 0, 0.5], ["Ti", "1c", 0.5, 0.5, 0], ["Al", "1d", 0.5, 0.5, 0.5], ["Al", "4i", 0, 0.5, 0.2489]], "relaxed_in": "r²SCAN", "starting_structure": "a calculated one from the Alexandria database"}, "values": {"mean_charges_e": {"Ti": 0.8, "Al": -0.48}, "charges_of_unlike_sites_e": {"Ti1": 0.72, "Ti2": 0.89, "Ti3": 0.8, "Al1": -0.31, "Al2": -0.52}, "mean_basin_volumes_Å3": {"Ti": 12.6, "Al": 17.7}}, "ground_state": {"method": "r²SCAN", "program": "our DFT code", "energy_above_hull_meV_per_atom": 31, "magnetic_order": "antiferromagnetic"}, "notes_on_the_results": {"notes": ["The remaining notes are on the crystal's structure and ground state.", "Another structure of this formula, one from Alexandria in space group I4/mmm, lies 23 meV per atom below the crystal.", "DFT often gives a metal weak moments that the real one lacks, so this one's may not be real."]}, "run_times": {"this_property": ["Our DFT code, r²SCAN single point with Bader charges (16 atoms, 400 k-points, spin-polarised): 28 s on 16 vCPUs (Intel Xeon)."]}}